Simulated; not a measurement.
{"formula": "Sr3Ga8Ti3O20", "space_group": "P-1", "property": "surface energy and band edges", "of": {"face": "(0 1 0)", "terminations": ["SrGaO, with O at 0.23 Å beneath it as cut", "O, with Ga at 0.23 Å, O at 0.38 Å and O at 0.66 Å beneath it as cut"]}, "method": {"name": "r²SCAN+U (U = 1.4 eV on Ti) on a slab", "program": "dft"}, "notes": ["The cut breaks 6.1 Sr–O (2.52 to 2.77 Å), 4.1 Ga–O (1.83 to 1.84 Å) and 2.0 Ti–O (1.98 Å) bonds per nm², for the two new faces together.", "The slab's two sides differ, so its energy and stress are their means, and any pair of numbers is in the order of the terminations.", "In the slab, the orbitals that have a U started from the crystal's own filling. The free atoms were slightly shaken. The outer ions' other fillings weren't searched, and one may lie lower.", "The slab is bare and stoichiometric. A learned potential (PET-OMat) chose its cut and starting positions, from which r²SCAN+U relaxed it, with its middle held.", "The remaining notes are on the crystal's structure and ground state.", "The crystal's structure is within 0.1 Å of space group C2/m.", "r²SCAN+U can choose the wrong magnetic order, or give one to a crystal that really has none.", "A U can give moments to a compound with one d electron that really has none, as it does the metal SrVO₃, and VO₂, whose ions really pair.", "With a U, an order of the d orbitals can distort a crystal far more than it really does."], "caution": "Some of these results are doubtful; see the notes after them.", "structure": {"cell": {"a": 5.132, "b": 9.773, "c": 9.831, "alpha": 73.65, "beta": 75.32, "gamma": 75.4}, "sites": [["Sr", "1a", 0, 0, 0], ["Sr", "2i", 0.2877, 0.7211, 0.7243], ["Ga", "2i", 0.1679, 0.5766, 0.1409], ["Ga", "2i", 0.1693, 0.1404, 0.5759], ["Ga", "2i", 0.3437, 0.0118, 0.2788], ["Ga", "2i", 0.3481, 0.2786, 0.0101], ["Ti", "1g", 0, 0.5, 0.5], ["Ti", "2i", 0.4932, 0.3651, 0.6353], ["O", "2i", 0.01, 0.7164, 0.997], ["O", "2i", 0.0144, 0.9956, 0.7155], ["O", "2i", 0.0954, 0.6943, 0.4563], ["O", "2i", 0.0985, 0.4612, 0.6951], ["O", "2i", 0.3543, 0.1245, 0.3956], ["O", "2i", 0.3554, 0.3958, 0.1235], ["O", "2i", 0.3893, 0.4371, 0.4297], ["O", "2i", 0.4211, 0.67, 0.1654], ["O", "2i", 0.4307, 0.1658, 0.6644], ["O", "2i", 0.4969, 0.9062, 0.9045]], "relaxed_in": "r²SCAN+U (U = 1.4 eV on Ti)", "starting_structure": "a calculated one from the Materials Project", "slab": {"atoms": 136, "thickness_A": 18.4, "surface_cell": {"a": 9.83, "b": 10.26, "gamma": 104.7}}}, "values": {"mean_surface_energy_J_per_m2": null, "ionisation_energy_eV": null, "electron_affinity_eV": null}, "ground_state": {"method": "r²SCAN+U", "program": "dft", "energy_above_hull_meV_per_atom": 48, "magnetic_order": "antiferromagnetic", "kind_of_order_is_decided_in_this_method": false}, "notes_on_the_results": {"notes": ["Those differ slightly, which adds to the error of any difference between the runs, and can by itself fail a check.", "The slab, or the cell that it's set against, may not have kept the crystal's state of spins and orbitals. So its figures are unreliable, and none is given as a value.", "The remaining notes are on the crystal's structure and ground state.", "The crystal's relaxation began in space group C2/m with 34 atoms in the primitive cell, and didn't keep that symmetry.", "Against the structure on which the magnetic orders were first compared, the lowest one's relaxation strains the crystal by up to 1.2% and shifts atoms by up to 0.11 Å."], "on_the_method": {"known_error": "None applies, since it gives no value."}}, "run_times": {"this_property": ["The learned potential PET-OMat, first guess at the structure, which DFT may not use (68 atoms): 18 s on 4 vCPUs (AMD EPYC).", "The learned potential PET-OMat, screening and relaxations of candidate slabs, 6 runs: from 9 s (at most 96 atoms) to 10 min (at most 200 atoms, 6 faces) on 16 vCPUs (AMD EPYC), summing to 22 min.", "r²SCAN+U single point, 2 runs (204 atoms, 9 k-points, spin-polarised, cell with vacuum): 2.0 to 2.3 h each on 32 vCPUs (Intel Xeon).", "r²SCAN+U single point, 18 runs (spin-polarised): from 65 s (68 atoms, 36 k-points) to 79 min (204 atoms, 9 k-points, cell with vacuum) on 16 vCPUs, summing to 6.5 h.", "r²SCAN+U single point, 8 runs (spin-polarised, cell with vacuum): from 26 min (136 atoms, 36 k-points) to 2.4 h (204 atoms, 36 k-points) on 32 vCPUs, summing to 10 h.", "r²SCAN+U relaxation in a fixed cell, 9 runs (spin-polarised): from 9.5 min (68 atoms, 36 k-points, 16 steps) to 88 min (136 atoms, 9 k-points, cell with vacuum, 11 steps) on 16 vCPUs, summing to 6.0 h.", "r²SCAN+U relaxation in a fixed cell, 4 runs (spin-polarised, cell with vacuum): from 12 min (136 atoms, 16 k-points, 2 steps) to 62 min (204 atoms, 9 k-points, 10 steps) on 32 vCPUs, summing to 2.5 h.", "r²SCAN+U single point with band energies, 4 runs (spin-polarised): from 39 s (68 atoms, 12 k-points, bands at 1 k-point) to 46 min (204 atoms, 9 k-points, bands at 14 k-points, cell with vacuum) on 16 vCPUs, summing to 81 min.", "r²SCAN+U single point, with its SCF unconverged, 3 runs (204 atoms, 9 k-points, spin-polarised, cell with vacuum): 2.2 to 5.0 h each on 32 vCPUs (Intel Xeon), summing to 9.5 h.", "r²SCAN+U single point, out of memory, 2 runs (204 atoms, 9 k-points, spin-polarised, cell with vacuum): 43 s each on 32 vCPUs (Intel Xeon).", "r²SCAN+U single point, unfinished (204 atoms, 30 k-points, spin-polarised, cell with vacuum): 2.1 h on 32 vCPUs (Intel Xeon).", "HSE06 single point with band energies (68 atoms, 8 k-points, bands at 3 k-points, spin-polarised): 2.9 min on 32 vCPUs (AMD EPYC).", "Together these used 1153 vCPU-hours.", "These runs were for 9 cuts of its faces together."]}}